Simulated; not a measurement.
{"formula": "Fe2Ti3Nb(PO4)6", "space_group": "P1", "property": "band gap and magnetic moments under pressure", "method": {"name": "r²SCAN+U (U = 2.5 eV on Fe and 1.4 eV on Ti), from cells of slightly less and more volume with the shape and atoms relaxed, at 0 K", "program": "dft", "known_error": "In our tests of r²SCAN on nine mostly stiff crystals without moments, the gap's dE/d ln V was on average 1.0 eV from the measured one and its dE/dP 7 meV per GPa, though a soft crystal's error per GPa can be many times that, and those tests say nothing of a magnet's slopes."}, "notes": ["The remaining notes are on the crystal's structure and ground state.", "r²SCAN+U can choose the wrong magnetic order, or give one to a crystal that really has none.", "With a U, an order of the d orbitals can distort a crystal far more than it really does."], "caution": "Some of these results are doubtful; see the notes after them.", "structure": {"cell": {"a": 8.492, "b": 8.541, "c": 8.563, "alpha": 61.2, "beta": 61.34, "gamma": 61.36}, "sites": [["Fe", "1a", 0, 0, 0], ["Fe", "1a", 0.4993, 0.4986, 0.4956], ["Ti", "1a", 0.1428, 0.1442, 0.1428], ["Ti", "1a", 0.6448, 0.6446, 0.6452], ["Ti", "1a", 0.8611, 0.8579, 0.8581], ["Nb", "1a", 0.3588, 0.3579, 0.3567], ["P", "1a", 0.0407, 0.4583, 0.7557], ["P", "1a", 0.2543, 0.9486, 0.5434], ["P", "1a", 0.456, 0.7578, 0.036], ["P", "1a", 0.5481, 0.2522, 0.9506], ["P", "1a", 0.7574, 0.0387, 0.4582], ["P", "1a", 0.9481, 0.5441, 0.2534], ["O", "1a", 0.0088, 0.6122, 0.817], ["O", "1a", 0.0505, 0.2661, 0.9108], ["O", "1a", 0.0979, 0.9395, 0.7356], ["O", "1a", 0.1073, 0.4983, 0.3234], ["O", "1a", 0.1933, 0.986, 0.3862], ["O", "1a", 0.2351, 0.4391, 0.5934], ["O", "1a", 0.2617, 0.9127, 0.0467], ["O", "1a", 0.3247, 0.1072, 0.4976], ["O", "1a", 0.3903, 0.1904, 0.9883], ["O", "1a", 0.416, 0.7561, 0.5624], ["O", "1a", 0.437, 0.5963, 0.2294], ["O", "1a", 0.5028, 0.3214, 0.1088], ["O", "1a", 0.5056, 0.6856, 0.8793], ["O", "1a", 0.5671, 0.4133, 0.7594], ["O", "1a", 0.5952, 0.2331, 0.4389], ["O", "1a", 0.6107, 0.8207, 0.0025], ["O", "1a", 0.6847, 0.8808, 0.5089], ["O", "1a", 0.7417, 0.0945, 0.9429], ["O", "1a", 0.7555, 0.5628, 0.415], ["O", "1a", 0.8197, 0.0063, 0.6119], ["O", "1a", 0.8822, 0.5092, 0.6833], ["O", "1a", 0.9112, 0.0506, 0.2652], ["O", "1a", 0.9409, 0.7356, 0.0958], ["O", "1a", 0.9852, 0.3869, 0.193]], "relaxed_in": "r²SCAN+U (U = 2.5 eV on Fe and 1.4 eV on Ti)", "starting_structure": "a calculated one from the Alexandria database"}, "values": {"gap_slope_with_pressure_meV_per_GPa": 6.0, "gap_slope_with_log_volume_eV": -0.81, "least_direct_gap_slope_with_log_volume_eV": -0.76, "log_moment_slope_with_log_volume": 0.08, "hydrostatic_bulk_modulus_GPa": 135}, "ground_state": {"method": "r²SCAN+U", "program": "dft", "energy_above_hull_meV_per_atom": 31, "band_gap_eV": 0.57, "magnetic_order": "antiferromagnetic", "kind_of_order_is_decided_in_this_method": false}, "notes_on_the_results": {"notes": ["With 2% less and more volume (steps of 0.02 in ln V), and the shape and atoms relaxed, in the same magnetic order, the pressure changes by +2.82 and −2.57 GPa, which is a bulk modulus of 135 GPa. Each 1% of volume changes a by 0.36%, b by 0.44% and c by 0.42%, and the angles too.", "The r²SCAN+U gap changes by +18 meV when squeezed and by −15 meV when stretched, so dE/d ln V is −0.81 eV and dE/dP is 6.0 meV per GPa.", "The least direct gap changes by +17 meV when squeezed and by −14 meV when stretched, so its dE/d ln V is −0.76 eV and its dE/dP is 5.6 meV per GPa.", "The integral of the spin density's size, which is 0.29 μB per atom, changes by −0.21% when squeezed and by +0.12% when stretched, so d ln m/d ln V is 0.08.", "A slope of under 1 eV in the volume is within the method's error, so even its sign is unsure.", "The remaining notes are on the crystal's structure and ground state.", "The crystal's structure is within 0.1 Å of space group R3.", "The crystal's relaxation began in space group R3 with 36 atoms in the primitive cell, and didn't keep that symmetry.", "The magnetic order is undecided, since the lowest states are too close to rank with confidence.", "The crystal has moments on Nb, which has no U, and in our tests on such compounds the gap in r²SCAN+U was typically a third of HSE06's."]}, "run_times": {"this_property": ["r²SCAN+U relaxation in a fixed cell, 11 runs (72 atoms, 60 k-points, spin-polarised): from 7.4 min (1 step) to 72 min (12 steps) on 16 vCPUs (AMD EPYC), summing to 7.3 h.", "r²SCAN+U single point with band energies, 3 runs (72 atoms, 60 k-points, bands at 47 k-points, spin-polarised): 4.5 to 9.6 min each on 16 vCPUs (AMD EPYC), summing to 23 min.", "Together these used 123 vCPU-hours."]}}